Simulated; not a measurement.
{"formula": "MnGeO", "space_group": "Pmn2_1", "property": "altermagnetism and spin splitting", "method": {"name": "r²SCAN", "program": "dft", "known_error": "Its classing of a given order agreed with a second analysis for all 137 antiferromagnets in our tests, so it is as sure as the calculated order and structure."}, "notes": ["The remaining notes are on the crystal's structure and ground state.", "Without a U, r²SCAN can turn an insulating oxide or halide with moments into a metal.", "r²SCAN can give a metal moments that are too large, or that the real one lacks, and can choose the wrong order.", "r²SCAN's large moments on Mn made several metals' volumes over 5% too large in our tests."], "values": {"is_altermagnet": false, "largest_spin_moment_within_a_sphere_μB": 3.6, "best_other_order_less_best_altermagnet_meV_per_magnetic_atom": -50}, "structure": {"cell": {"a": 3.023, "b": 5.806, "c": 4.674}, "sites": [["Mn", "2a", 0, 0.1841, 0], ["Ge", "2a", 0, 0.6376, 0.096], ["O", "2a", 0, 0.8686, 0.7958]], "relaxed_in": "r²SCAN", "starting_structure": "a calculated one from the Alexandria database"}, "ground_state": {"method": "r²SCAN", "program": "dft", "energy_above_hull_meV_per_atom": 272, "magnetic_order": "antiferromagnetic"}, "notes_on_the_results": {"notes": ["In the calculated order, spins are parallel out to 3.02 Å, and opposed in all of the Mn–Mn pairs at 3.51 Å and in none at 4.60 Å. The real crystal's pattern can be another.", "It isn't an altermagnet, since a translation takes one spin's atoms to the other's, which makes the two spins' bands the same at every k-point. Of the orders that were searched, the best altermagnet lies 50 meV per Mn higher. That compares the best order of each sort on the structure and k-points of the search's rougher runs, and so leaves out what each gains by relaxing."]}}